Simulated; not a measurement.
{"material": "amorphous Mg₂Ta₂O₇ on GaN", "family": "amorphous insulators on GaN and silicon carbide", "design": {"channel": "GaN", "host": "Mg", "guest": "Ta", "share": 0.5, "nitrogen": 0}, "what": "one cell of amorphous Mg₂Ta₂O₇", "formula": "Mg20Ta20O70", "method": "Quenched from the melt with the learned potential PET-MAD, which also gave the vibrations, and relaxed with its cell in r²SCAN (our DFT code). The gap with vibrations is from one snapshot, so its difference from the gap at rest is noisy. A gap is at Γ. It passes over one filled level for every 20 anions, and up to as many empty ones that are spread over fewer than ten atoms. The optical permittivity is from r²SCAN in VASP.", "check_against_measurements": {"summary": "Barriers for holes were compared with 18 photoemission values from three groups, mostly of simple oxides on GaN. A change of insulator within one group's values was 0.63 eV off, against 1.03 eV for predicting no change, but among the metal oxides alone it was hardly better than predicting no change. Barriers for electrons failed the same check (1.6 eV off, no better than no change), and oxynitrides, the interface's own dipole and the other properties are unchecked.", "properties": {"barrier for holes": {"bar": "missed, with an error in a change of 0.63 eV, where 0.5 was allowed and predicting no change gives 1.03", "least_change_taken_as_resolved": "0.65 eV"}}, "failed": {"barrier for electrons": "an error in a change of 1.63 eV, against a bar of 0.50 and 1.60 for predicting no change"}}, "known_limit": "Against 12 measured cases on GaN and SiC, ten of this method's conduction edges were within about 0.8 eV, as often high as low. MgO's was about 3 eV too low, and that of an oxide of Al and Ti 1.5 eV too high. So a change in the barrier for electrons between insulators was no better than predicting none.", "caveats": ["By our own rule, a cell is partly crystallised if its cations' strongest Bragg peak is over half a perfect crystal's. Glassy ones have 0.15 to 0.4 of it, and some lie between.", "The hybrid's gaps of these glasses can miss those of real films by about 2 eV either way. Silica's is 9.9 eV against a measured 8.9 (Afanas'ev and Stesmans, 2000), and MgO's barriers on GaN are 2.3 eV for holes and 0.1 for electrons, against a measured 1.2 and 2.8 (Supardan and colleagues, 2019)."], "quench_ps": 15.0, "partly_crystallised": false, "density_g_cm3": 6.091, "optical_permittivity_zz": 3.552, "gap_ev": {"r2scan": 3.907, "hse06": 5.003, "dielectric_dependent_pbe0": 6.074, "dielectric_dependent_pbe0_with_vibrations": 6.008}, "cations": {"Mg": {"anions_around": 4.8, "median_bond_angstrom": 2.03}, "Ta": {"anions_around": 5.9, "median_bond_angstrom": 1.982}}, "largest_force_left_ev_angstrom": 0.046, "structure_from_learned_potential": {"lattice_angstrom": [[11.261, 0.0, 0.0], [0.0, 11.261, 0.0], [0.0, 0.0, 11.261]], "sites_fractional": [["Ta", 0.7519, 0.5182, 0.3582], ["O", 0.8276, 0.0857, 0.6262], ["O", 0.0475, 0.9858, 0.6856], ["Ta", 0.7576, 0.837, 0.2543], ["Mg", 0.344, 0.8651, 0.8452], ["Ta", 0.72, 0.5141, 0.8953], ["O", 0.2859, 0.4101, 0.6656], ["Mg", 0.3532, 0.744, 0.5322], ["Mg", 0.7754, 0.0352, 0.7941], ["O", 0.3362, 0.9662, 0.3433], ["Mg", 0.5848, 0.5193, 0.6179], ["O", 0.5302, 0.1547, 0.3622], ["O", 0.6926, 0.6782, 0.322], ["Mg", 0.1239, 0.9674, 0.5197], ["Mg", 0.8587, 0.9185, 0.5805], ["Mg", 0.3277, 0.2994, 0.2404], ["O", 0.8623, 0.3266, 0.668], ["O", 0.5175, 0.6769, 0.6518], ["Mg", 0.4526, 0.5988, 0.9836], ["O", 0.2646, 0.6018, 0.5829], ["O", 0.6753, 0.911, 0.8781], ["O", 0.4379, 0.0106, 0.9277], ["O", 0.2798, 0.1838, 0.0732], ["Ta", 0.138, 0.0956, 0.7756], ["O", 0.8079, 0.9844, 0.2042], ["O", 0.78, 0.1446, 0.3848], ["Mg", 0.1317, 0.8423, 0.0262], ["O", 0.6626, 0.2759, 0.5512], ["O", 0.1736, 0.9004, 0.8591], ["O", 0.4844, 0.0726, 0.5614], ["O", 0.9121, 0.7588, 0.2351], ["O", 0.2893, 0.451, 0.3057], ["O", 0.4566, 0.2486, 0.6661], ["O", 0.6582, 0.6659, 0.8488], ["Ta", 0.8349, 0.2252, 0.5202], ["Ta", 0.1054, 0.1523, 0.0957], ["O", 0.612, 0.9377, 0.3114], ["O", 0.2368, 0.7783, 0.1545], ["O", 0.9523, 0.1683, 0.17], ["O", 0.0412, 0.95, 0.3683], ["Mg", 0.1888, 0.902, 0.2708], ["O", 0.103, 0.5578, 0.2236], ["O", 0.9434, 0.6097, 0.4466], ["O", 0.8128, 0.8491, 0.4238], ["Ta", 0.4829, 0.9775, 0.4104], ["Ta", 0.158, 0.2348, 0.4391], ["O", 0.0852, 0.2412, 0.7396], ["O", 0.5587, 0.0505, 0.1025], ["Ta", 0.4393, 0.1632, 0.0315], ["O", 0.0745, 0.6413, 0.7022], ["Mg", 0.6108, 0.3843, 0.1502], ["O", 0.3038, 0.0911, 0.7645], ["O", 0.0107, 0.2924, 0.0028], ["Mg", 0.429, 0.3772, 0.7812], ["O", 0.6552, 0.8097, 0.1134], ["O", 0.1999, 0.1187, 0.5433], ["Ta", 0.5026, 0.2513, 0.5008], ["O", 0.6053, 0.4976, 0.0166], ["O", 0.0482, 0.6919, 0.9987], ["O", 0.3615, 0.5771, 0.1231], ["O", 0.3372, 0.2795, 0.4333], ["O", 0.8371, 0.1046, 0.9371], ["O", 0.8522, 0.5444, 0.7657], ["Mg", 0.9598, 0.6117, 0.132], ["O", 0.1488, 0.7463, 0.3653], ["O", 0.0975, 0.1002, 0.9359], ["O", 0.7179, 0.5731, 0.5282], ["O", 0.3508, 0.6317, 0.3905], ["O", 0.7192, 0.248, 0.1343], ["Mg", 0.7047, 0.2895, 0.7424], ["Ta", 0.9899, 0.7648, 0.4007], ["Ta", 0.5732, 0.9032, 0.0049], ["Ta", 0.2297, 0.5455, 0.7506], ["O", 0.4728, 0.7809, 0.942], ["O", 0.8543, 0.577, 0.9844], ["Mg", 0.6641, 0.745, 0.489], ["Ta", 0.5954, 0.7859, 0.7473], ["O", 0.362, 0.5192, 0.8562], ["Mg", 0.8697, 0.5011, 0.594], ["O", 0.8645, 0.5034, 0.2358], ["Mg", 0.9775, 0.35, 0.8183], ["O", 0.4779, 0.9129, 0.7307], ["O", 0.2622, 0.7169, 0.7844], ["O", 0.9935, 0.1944, 0.4488], ["Mg", 0.9249, 0.0678, 0.311], ["Ta", 0.851, 0.2324, 0.0325], ["O", 0.4748, 0.4318, 0.5143], ["Mg", 0.009, 0.4731, 0.3508], ["O", 0.9573, 0.7911, 0.8051], ["O", 0.0895, 0.4906, 0.8458], ["O", 0.5011, 0.8318, 0.4847], ["O", 0.4723, 0.2822, 0.1432], ["O", 0.6327, 0.1302, 0.7762], ["O", 0.4598, 0.2391, 0.8892], ["O", 0.6122, 0.436, 0.7682], ["Ta", 0.2576, 0.6275, 0.2369], ["O", 0.8573, 0.3938, 0.4444], ["O", 0.1361, 0.4022, 0.4702], ["O", 0.1695, 0.212, 0.2695], ["Ta", 0.9748, 0.6327, 0.8586], ["Ta", 0.3102, 0.4749, 0.4743], ["Mg", 0.6714, 0.1091, 0.2464], ["O", 0.7935, 0.3471, 0.9083], ["O", 0.6281, 0.4267, 0.3133], ["O", 0.0026, 0.8187, 0.5626], ["Ta", 0.4733, 0.0915, 0.7436], ["O", 0.2328, 0.8573, 0.5991], ["O", 0.1199, 0.9919, 0.1318], ["O", 0.7157, 0.8342, 0.6475], ["Ta", 0.1184, 0.8104, 0.716]]}, "structure_after_r2scan": {"lattice_angstrom": [[11.22, 0.039, -0.208], [0.039, 11.26, 0.008], [-0.208, 0.008, 11.28]], "sites_fractional": [["Ta", 0.7514, 0.5219, 0.3569], ["O", 0.8285, 0.0883, 0.6296], ["O", 0.0468, 0.9831, 0.6783], ["Ta", 0.7557, 0.8426, 0.2557], ["Mg", 0.3454, 0.8641, 0.8394], ["Ta", 0.7168, 0.5164, 0.8958], ["O", 0.2845, 0.4068, 0.665], ["Mg", 0.3598, 0.7414, 0.5369], ["Mg", 0.7743, 0.0317, 0.7961], ["O", 0.3312, 0.9652, 0.3476], ["Mg", 0.5881, 0.521, 0.6138], ["O", 0.5247, 0.1543, 0.3632], ["O", 0.6924, 0.6832, 0.3219], ["Mg", 0.1347, 0.9621, 0.5166], ["Mg", 0.871, 0.9214, 0.5849], ["Mg", 0.3303, 0.2957, 0.2437], ["O", 0.8641, 0.33, 0.6711], ["O", 0.5174, 0.677, 0.6493], ["Mg", 0.4483, 0.6024, 0.9878], ["O", 0.2658, 0.6012, 0.585], ["O", 0.6732, 0.9076, 0.8777], ["O", 0.4445, 0.0151, 0.9194], ["O", 0.2805, 0.1732, 0.0796], ["Ta", 0.1382, 0.0932, 0.7715], ["O", 0.803, 0.991, 0.2083], ["O", 0.777, 0.1484, 0.3875], ["Mg", 0.1331, 0.8406, 0.021], ["O", 0.6635, 0.279, 0.5532], ["O", 0.1756, 0.9016, 0.8562], ["O", 0.4877, 0.0719, 0.5628], ["O", 0.9096, 0.7622, 0.2334], ["O", 0.2883, 0.4491, 0.3061], ["O", 0.457, 0.248, 0.6675], ["O", 0.653, 0.6697, 0.8509], ["Ta", 0.8368, 0.2273, 0.5231], ["Ta", 0.1041, 0.1493, 0.0935], ["O", 0.6103, 0.9373, 0.314], ["O", 0.2355, 0.778, 0.1562], ["O", 0.9527, 0.1691, 0.1701], ["O", 0.041, 0.9518, 0.368], ["Mg", 0.1837, 0.9019, 0.2682], ["O", 0.1007, 0.5592, 0.2238], ["O", 0.9444, 0.61, 0.4425], ["O", 0.8183, 0.8521, 0.4257], ["Ta", 0.4817, 0.9774, 0.4118], ["Ta", 0.1587, 0.2327, 0.4371], ["O", 0.0839, 0.2392, 0.7347], ["O", 0.5549, 0.0479, 0.1052], ["Ta", 0.438, 0.1629, 0.0322], ["O", 0.0719, 0.6357, 0.6991], ["Mg", 0.609, 0.3862, 0.1477], ["O", 0.3035, 0.0923, 0.7588], ["O", 0.0084, 0.2884, 0.0018], ["Mg", 0.4341, 0.3781, 0.7813], ["O", 0.6609, 0.8082, 0.1112], ["O", 0.2018, 0.116, 0.5414], ["Ta", 0.5027, 0.2485, 0.5047], ["O", 0.6043, 0.5003, 0.0147], ["O", 0.0455, 0.6916, 0.9992], ["O", 0.3593, 0.5762, 0.1253], ["O", 0.3358, 0.2798, 0.4365], ["O", 0.8355, 0.1011, 0.9414], ["O", 0.8455, 0.5497, 0.7655], ["Mg", 0.9554, 0.6151, 0.1314], ["O", 0.1499, 0.7487, 0.3648], ["O", 0.1029, 0.1027, 0.9312], ["O", 0.7199, 0.5766, 0.527], ["O", 0.3506, 0.6302, 0.3933], ["O", 0.7162, 0.2475, 0.133], ["Mg", 0.7075, 0.2911, 0.7426], ["Ta", 0.991, 0.7645, 0.3979], ["Ta", 0.5727, 0.9027, 0.0044], ["Ta", 0.2289, 0.5405, 0.75], ["O", 0.4642, 0.7846, 0.9536], ["O", 0.8561, 0.575, 0.9826], ["Mg", 0.6712, 0.749, 0.4866], ["Ta", 0.601, 0.7888, 0.7405], ["O", 0.3623, 0.5163, 0.8581], ["Mg", 0.873, 0.5035, 0.596], ["O", 0.8607, 0.5053, 0.2348], ["Mg", 0.9814, 0.3439, 0.8221], ["O", 0.4786, 0.9107, 0.7291], ["O", 0.2585, 0.7122, 0.7903], ["O", 0.9926, 0.1984, 0.4496], ["Mg", 0.9236, 0.0738, 0.3131], ["Ta", 0.8467, 0.2311, 0.0336], ["O", 0.4742, 0.4304, 0.5165], ["Mg", 0.0081, 0.4736, 0.3487], ["O", 0.9597, 0.7892, 0.7995], ["O", 0.0893, 0.4875, 0.8459], ["O", 0.5053, 0.8319, 0.4862], ["O", 0.471, 0.284, 0.1422], ["O", 0.6347, 0.1326, 0.7776], ["O", 0.4577, 0.2401, 0.8903], ["O", 0.6119, 0.4376, 0.7659], ["Ta", 0.2571, 0.6265, 0.2374], ["O", 0.8551, 0.3962, 0.4468], ["O", 0.1352, 0.4011, 0.4669], ["O", 0.1691, 0.208, 0.2686], ["Ta", 0.9753, 0.6302, 0.8563], ["Ta", 0.3086, 0.4736, 0.4755], ["Mg", 0.6661, 0.1115, 0.249], ["O", 0.7899, 0.3472, 0.9086], ["O", 0.6251, 0.4328, 0.3102], ["O", 0.01, 0.8138, 0.5602], ["Ta", 0.4742, 0.0921, 0.7468], ["O", 0.2401, 0.8544, 0.607], ["O", 0.1116, 0.9879, 0.126], ["O", 0.7231, 0.836, 0.6467], ["Ta", 0.1193, 0.8053, 0.7141]]}, "run_times": ["r²SCAN and HSE06 on the channel's crystal in our DFT code (4 atoms): 11 s on 16 vCPUs (Intel Xeon).", "melt, quench and vibrations of the glass with PET-MAD, 6 runs (110 atoms): 1,496 to 3,610 s each on 4 vCPUs (AMD EPYC).", "r²SCAN relaxation of the glass in our DFT code, 6 runs (110 atoms): 138 to 618 s each on 16 vCPUs (AMD EPYC, Intel Xeon).", "levels of the glass in our DFT code, once with HSE06 and twice with dielectric-dependent PBE0, 6 runs (110 atoms): 251 to 332 s each on 16 vCPUs (AMD EPYC).", "melt and quench of the insulator on the channel with PET-MAD, 10 runs (287 atoms): 865 to 2,261 s each on 16 vCPUs (AMD EPYC, Intel Xeon).", "r²SCAN relaxation of the stack in our DFT code, 10 runs (377 atoms): 308 to 998 s each on 16 vCPUs (AMD EPYC, Intel Xeon)."]}